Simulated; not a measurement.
{"fragment": "SiCl", "formula": "SiCl", "face": "Mo(110)", "about": "Part of a network of reactions for the thermal atomic layer deposition of Mo on itself. The slab was cut from the crystal at rev-vdW-DF2's lattice (a = 3.149 Å), and is 6.7 Å thick, with its lowest 50% of atoms held. In rev-vdW-DF2's tests of this slab with Cl, CO and an adatom, a finer k-mesh than the energies' moved an energy of adsorption by up to 0.03 eV (1.5%), a wider cell (where the site was the same) by 0.02 eV (0.8%), and more held layers by 0.02 eV (0.9%), where the percentages are of those energies' mean size. ", "method": "Plane-wave PAW DFT. rev-vdW-DF2 made the structures and vibrations, from starts that learned potentials proposed, and r²SCAN+rVV10, optB88-vdW and RPBE are single points on those structures. optB88-vdW is close kin to rev-vdW-DF2, so their agreement shows little, and RPBE has no dispersion, so it binds large fragments too weakly. A star marks what is adsorbed. Each fragment is alone in its cell on a clean face, where a film that grows is crowded and rough. Energies are electronic, with no zero-point energy unless they say so. The slab is Mo64, with its lowest 32 atoms held, in a cell of 1.12 nm² by 22.5 Å, with a dipole correction. Its k-mesh is 2×2 shifted for structures and 3×3 for energies, which are extrapolated from a Gaussian smearing of 0.2 eV. Each energy had a search for lower electronic states. rev-vdW-DF2's also tested for a magnet, and the other methods have spin only where it found one. Free molecules and solids were relaxed in rev-vdW-DF2 too, in cells and meshes of their own, and each method has one cutoff for them and the slab. Atoms count as bonded within 1.22 times the sum of their covalent radii plus 0.1 Å, and hollows of different stacking aren't told apart. Wavenumbers are with the slab held still, so by the reduced mass the stretch of a bond to one of its atoms is too low, by up to about half where that atom is much the lighter.", "search": "The learned potential PET-MAD relaxed 40 starts, which were made by docking it at random sites. It then tried 16 changes to the lowest. Another learned potential relaxed 48 more starts. DFT relaxed 3 of the proposed structures.", "known_errors": ["Against 9 binding energies of H, O and small molecules on Ru, Rh and Ir, derived from measurements, the mean absolute error was 0.33 eV (29% of the mean size) in rev-vdW-DF2, 0.49 (43%) in r²SCAN+rVV10, 0.33 (29%) in optB88-vdW and 0.29 (25%) in RPBE. In rev-vdW-DF2, all of them were too strong. RPBE's error is mostly that of NH₃ and two alkanes, which it binds too weakly or not at all. In rev-vdW-DF2, 7 differences between them of over 0.2 eV (0.61 on average) were 25% off, and 100% had the right sign. So rev-vdW-DF2 missed our pass mark (0.2 eV and 25%, with differences under 50% off and 85% right in sign). Trends between faces are barely tested. No measured case had a halogen, a precursor or a large ligand, or was on Mo or a compound.", "A random 75 early fragments were searched again, about three times as hard and from another seed. In rev-vdW-DF2 that found a state over 0.1 eV lower (3% of a mean formation energy) in 6 of them, by at most 0.8 eV. The larger ones among them had had about 50 to 65 starts on PET-MAD, where later ones have 112."], "first_starts_that_became_something_else_on_PET-MAD": {"Cl* + Si*": 27}, "formation_energy_eV": {"reaction": "SiH4(g) + HCl(g) → SiCl* + 2.5 H2(g)", "rev-vdW-DF2": -2.44, "r²SCAN+rVV10": -2.59, "optB88-vdW": -2.38, "RPBE": -2.03, "range": "0.56 eV, 24% of their mean size (0.21 eV without RPBE)", "signs": "agree"}, "in_rev-vdW-DF2": {"bonded": "Si to 4 Mo", "bonds_to_the_slab_Å": {"Si1–Mo(s)": [2.45, 2.45, 2.79, 2.79]}, "own_bonds_Å": {"Si1–Cl2": 2.07}, "bader_charge_e": -0.37, "bader_charges_e": {"Si1": 0.37, "Cl2": -0.73}, "work_function_eV": {"clean": 4.84, "with_it": 5.14}, "d_band_centre_of_the_bonded_atoms_when_clean_eV": -0.21, "largest_move_of_a_slab_atom_Å": 0.1, "wavenumbers_cm-1": "49 58 152 206 243 561", "structure_Å": "Si1 0.00 0.00 1.81; Cl2 -0.01 0.01 3.88; Mo(s) -0.95 -1.35 -0.01; Mo(s) -1.79 1.27 0.09; Mo(s) 1.80 -1.27 0.09; Mo(s) 0.96 1.35 -0.01"}, "doubts": ["Some of these results are doubtful; see the notes after them."], "notes_on_the_results": {"doubts": ["In DFT 2 of its 3 starts didn't stay whole, and the lowest of those became Cl* + Si*, so this minimum may be a high and short-lived one, whose energy is no guide to how strongly the face binds it."]}, "run_times": ["a search for a fragment's poses with the learned potential PET-MAD (66 atoms): 83 s on 16 vCPUs (AMD EPYC).", "relaxations with a learned potential, and not DFT (66 atoms): 5 s on one shared H100.", "rev-vdW-DF2 relaxation of a slab, 4 runs (64 to 66 atoms): 29 to 82 s each on 16 vCPUs (AMD EPYC).", "rev-vdW-DF2 single point on a slab, with a search for lower electronic states, 3 runs (64 to 66 atoms): 19 to 242 s each on 16 vCPUs (AMD EPYC).", "r²SCAN+rVV10 single point on a slab, with a search for lower electronic states, 2 runs (64 to 66 atoms): 107 to 123 s each on 16 vCPUs (AMD EPYC).", "optB88-vdW single point on a slab, with a search for lower electronic states, 2 runs (64 to 66 atoms): 37 to 62 s each on 16 vCPUs (AMD EPYC).", "RPBE single point on a slab, with a search for lower electronic states, 2 runs (64 to 66 atoms): 31 to 32 s each on 16 vCPUs (AMD EPYC).", "rev-vdW-DF2 force constants of an adsorbate by finite differences in the DFT code (66 atoms): 145 s on 16 vCPUs (AMD EPYC)."]}